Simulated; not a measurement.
{"formula": "Fe2Ni3Rh4", "space_group": "C2/m", "property": "electric field gradients and quadrupole couplings", "method": {"name": "r²SCAN", "program": "our DFT code", "known_error": "In our tests on 74 crystals, none a known magnet or with a U, 83 quadrupole couplings lay typically 10% from the measured ones, but small ones can be far off, and in four salts with nearly degenerate d orbitals Fe's Mössbauer splittings were mostly 1.6 to 3 times too large."}, "notes": ["The gradients are for atoms at rest. Vzz is the tensor's principal value of largest size. A coupling is the size of eQVzz/h, for the isotope's tabulated quadrupole moment Q (Stone, IAEA, INDC(NDS)-0833, 2021). A site's number counts its element's sites in the structure's order.", "The gradients are those of the magnetic state, whose order, uneven filling of the orbitals or slight distortion can give a site a gradient or an asymmetry that the structure's symmetry forbids. Where it makes a site's atoms differ, the largest is given. An NQR line leaves out the hyperfine field of that order, which would split it.", "The remaining notes are on the crystal's structure and ground state.", "r²SCAN puts the magnetic metals Cr, Fe and Co too low in energy beside many of their compounds, so one that has been made can seem unstable, most of all where that element is among its competing phases.", "r²SCAN can give a metal moments that are too large, or that the real one lacks, and can choose the wrong order."], "caution": "Some of these results are doubtful; see the notes after them.", "structure": {"cell": {"a": 11.234, "b": 2.659, "c": 7.804, "beta": 103.02}, "sites": [["Fe", "4i", 0.3412, 0, 0.115], ["Ni", "2a", 0, 0, 0], ["Ni", "4i", 0.3292, 0, 0.4431], ["Rh", "4i", 0.001, 0, 0.6666], ["Rh", "4i", 0.3291, 0, 0.7861]], "relaxed_in": "r²SCAN", "starting_structure": "a calculated one from the Alexandria database"}, "values": {"sites": {"Fe": {"Vzz_1e21_V_per_m2": -1.1, "asymmetry": 0.55}, "Ni1": {"Vzz_1e21_V_per_m2": 2.83, "asymmetry": 0.55, "Vzz_axis": "along b (towards a neighbouring Ni)", "isotope": "61Ni", "quadrupole_coupling_size_MHz": 11.1, "highest_NQR_line_MHz": 5.82}, "Ni2": {"Vzz_1e21_V_per_m2": 0.9, "asymmetry": 0.25, "Vzz_axis": "along b (towards a neighbouring Ni)", "isotope": "61Ni", "quadrupole_coupling_size_MHz": 3.51, "highest_NQR_line_MHz": 1.77}, "Rh1": {"Vzz_1e21_V_per_m2": 2.67, "asymmetry": 0.86}, "Rh2": {"Vzz_1e21_V_per_m2": -1.92, "asymmetry": 0.66}}}, "ground_state": {"method": "r²SCAN", "program": "our DFT code", "energy_above_hull_meV_per_atom": 82, "magnetic_order": "ferromagnetic"}, "notes_on_the_results": {"notes": ["By Löwdin's projections, Ni1's d orbitals hold 8.77 electrons, and dxy + dx²−y² − (dxz + dyz)/2 − dz² is +0.05, with z along the axis of Vzz; Ni2's d orbitals hold 8.74 electrons, and dxy + dx²−y² − (dxz + dyz)/2 − dz² is +0.01, with z along the axis of Vzz. These counts move charge from anions to cations, so they compare only between sites with like neighbours, and to about 0.03 electron. A positive imbalance makes Vzz more positive, but uneven p orbitals, which aren't counted, often outweigh it.", "The gradient at Ni1 and Ni2 is less sure than the known error says. In our repeats of gradients over 0.3 × 10²¹ V/m² that passed our other checks, our DFT code's and VASP's sizes differed by over a quarter at 17 of 48 sites of Ni and 12 of 44 of Ir, against 4% of all others.", "At Fe, Rh1 and Rh2, a coarser mesh of k-points may change the gradient by up to a quarter, or by 0.04 × 10²¹ V/m² where it is small.", "Where the asymmetry is near 1, Vzz's sign and axis say little.", "The remaining notes are on the crystal's structure and ground state.", "The ground state leaves out spin–orbit coupling, which is strong on Rh, and can change or remove the moments, and with them the order and any gap."]}, "run_times": {"this_property": ["Our DFT code, r²SCAN single point with electric field gradients, 2 runs (9 atoms, spin-polarised): 4.3 min (1,944 k-points) and 6.6 min (3,888 k-points) on 16 vCPUs (Intel Xeon).", "Our DFT code, r²SCAN single point (9 atoms, 960 k-points, spin-polarised): 2.2 min on 16 vCPUs (Intel Xeon).", "Together these used 3.5 vCPU-hours."]}}